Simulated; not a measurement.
{"formula": "Ba3PbF8", "space_group": "I4/mmm", "property": "band gap", "method": {"name": "HSE06, without phonons or spin–orbit coupling, but for the values that name the coupling", "program": "dft", "known_error": "In our tests on ten halides of Tl or Pb, HSE06 without spin–orbit coupling missed the measured gap by 0.3 eV on average, either way."}, "notes": ["The change that spin–orbit coupling makes to the gap is from HSE06 made self-consistent with it.", "In our tests on five halides of Tl or Pb, HSE06's gap with the coupling was 0.4 to 1.0 eV narrower than the measured one.", "Coordinates of k are in the reciprocal axes of the conventional cell."], "values": {"band_gap_eV": 6.91, "gap_type": "indirect", "valence_top_at": "zone-boundary point k = (0.5, 0.5, 0.5)", "conduction_bottom_at": "zone-boundary point k = (0, 0, 1)", "least_direct_gap_eV": 7.16, "least_direct_gap_at": "zone-boundary point k = (0.5, 0, 0.5)", "band_gap_with_spin_orbit_eV": 6.3, "least_direct_gap_with_spin_orbit_eV": 6.41}, "structure": {"cell": {"a": 6.127, "c": 12.241}, "sites": [["Ba", "2a", 0, 0, 0], ["Ba", "4d", 0, 0.5, 0.25], ["Pb", "2b", 0, 0, 0.5], ["F", "16m", 0.2444, 0.2444, 0.3775]], "relaxed_in": "r²SCAN", "starting_structure": "a calculated one, made by putting other elements into a structure from the Materials Project or the Crystallography Open Database and relaxing it with the learned potential PET-OMat"}, "ground_state": {"method": "r²SCAN", "program": "dft", "energy_above_hull_meV_per_atom": 5, "band_gap_eV": 5.93, "band_gap_with_spin_orbit_eV": 5.33, "magnetic_order": "none"}, "run_times": {"this_property": ["HSE06 single point with band energies, 2 runs (12 atoms): 7 s (3×3×3 k-mesh, bands at 6 k-points) and 9 s (16 k-points, bands at 2 k-points) on 16 vCPUs (AMD EPYC).", "HSE06+SOC single point with band energies (12 atoms, 16 k-points, bands at 2 k-points): 34 s on 16 vCPUs (AMD EPYC).", "Together these used 13 vCPU-minutes."]}}